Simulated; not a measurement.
{"formula": "CoNi7Pt4", "space_group": "P-1", "property": "orbital make-up of the electronic states", "method": {"name": "r²SCAN, with Löwdin's projections of the states", "program": "our DFT code", "known_error": "In our tests on 61 crystals, our DFT code and VASP agreed within 0.05 eV on a centre and 1 point on a share nine times in ten, but another choice of orbitals often changes a share by 10 to 60% of itself, and typically moves a centre by 0.1 eV, or by 0.3 for an early metal's d and 0.7 for a metal's p."}, "notes": ["Our DFT code projects the states on free atoms' orbitals, made orthogonal by Löwdin's method, and our own script averages over energy, so counts and shares are approximate.", "A shell's centre is the mean energy of the middle 80% of its filled states, over all its element's atoms, and its marks are the means around their 10% and 90% points. Its count includes its share of the bonds, so a formally empty shell has one too.", "Energies are from the Fermi level, and states are counted down to −12 eV. A shell may have gaps between its marks, so its centre is a mean and needn't be a level. Weight in a distant band can pull a mark far out, and the centre too.", "Densities of states are of both spins, and are converged to about 5%, except beside narrow peaks and in dips. Those at the Fermi level are averaged over about 0.1 eV, so beside a steep edge they take in its tail.", "The rest of the states lies in shells that aren't named, such as most elements' outer s, or in no orbital, as between the atoms. Most metals' empty p shells aren't projected on, so their neighbours' counts and shares take in part of that weight.", "These states are calculated without spin–orbit coupling, which would split Pt 5d.", "The remaining notes are on the crystal's structure and ground state.", "r²SCAN puts the magnetic metals Cr, Fe and Co too low in energy beside many of their compounds, so one that has been made can seem unstable, most of all where that element is among its competing phases.", "r²SCAN can give a metal moments that are too large, or that the real one lacks, and can choose the wrong order."], "values": {"filled_shells": {"Co 3d": {"electrons_per_atom": 7.6, "centre_eV": -2.88, "lower_mark_eV": -5.1, "upper_mark_eV": -0.7}, "Ni 3d": {"electrons_per_atom": 8.8, "centre_eV": -2.18, "lower_mark_eV": -4.4, "upper_mark_eV": -0.7}, "Pt 5d": {"electrons_per_atom": 9.0, "centre_eV": -3.9, "lower_mark_eV": -6.1, "upper_mark_eV": -1.0}}, "states_at_the_fermi_level_per_eV_per_atom": 0.9, "mean_states_per_eV_per_atom_in_ranges_from_the_fermi_level": {"−1.5 to 0 eV": 1.59, "−0.3 to 0 eV": 0.93, "0 to 0.3 eV": 0.99, "0 to 1.5 eV": 0.7}, "shares_at_the_fermi_level_percent": {"Ni 3d": 63, "Pt 5d": 18, "Co 3d": 10, "the rest": 9}, "states_at_the_fermi_level_per_eV_per_atom_of_its_element": {"Co 3d": 1.03, "Ni 3d": 0.97, "Pt 5d": 0.48}}, "structure": {"cell": {"a": 5.169, "b": 5.779, "c": 5.79, "alpha": 72.86, "beta": 77.87, "gamma": 64.27}, "sites": [["Co", "1a", 0, 0, 0], ["Ni", "1d", 0.5, 0, 0], ["Ni", "2i", 0.0909, 0.1619, 0.323], ["Ni", "2i", 0.2489, 0.5035, 0.003], ["Ni", "2i", 0.3282, 0.6778, 0.3197], ["Pt", "2i", 0.1641, 0.34, 0.6801], ["Pt", "2i", 0.4104, 0.8227, 0.6739]], "relaxed_in": "r²SCAN", "starting_structure": "a calculated one from the Alexandria database"}, "ground_state": {"method": "r²SCAN", "program": "our DFT code", "energy_above_hull_meV_per_atom": 22, "magnetic_order": "ferromagnetic"}, "notes_on_the_results": {"notes": ["Within 1.5 eV of the Fermi level the density of states, per eV and atom and averaged over about 0.1 eV, is highest (2.47) at the lower end of that range. Within 1.5 eV of the Fermi level it is lowest (0.31) at +1.40 eV."]}, "run_times": {"this_property": ["Our DFT code, r²SCAN single point with density of states (12 atoms, 392 k-points, 2,184-point k-mesh for the density of states, spin-polarised): 14 min on 16 vCPUs (AMD EPYC)."]}}